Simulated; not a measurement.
{"material": "Hf0.5Zr0.5O2 with In on 12.5% of the cation sites and compensating vacancies on 3.12% of the O sites, stress-free", "wanted": "its permittivity, stiffness and piezoelectric constants", "series": ["Hf0.5Zr0.5O2 with 4 X on cation sites and 2 anion vacancies, in a cell of 32 formula units, stress-free: the element X changes", "Hf0.5Zr0.5O2 with 2n In on cation sites and n anion vacancies, in a cell of 32 formula units, stress-free: the number n changes", "Fluorite oxides with 4 In on cation sites and 2 anion vacancies, in a cell of 32 formula units, stress-free: the host changes"], "method": "Plane-wave PAW DFT in our DFT code, at 0 K, in a neutral periodic cell of 32 formula units, Hf14Zr14In4O62, with a smooth cutoff centred at 570 eV (510 in HSE06). Structures were searched with the learned potential PET-MAD, and relaxed on the forces of r²SCAN+rVV10. The cations are in one fixed quasi-random arrangement. Vacancies and guest anions are on the lowest sites that a search of each stress-free phase found. The search for the tetragonal phase leans against forms in which Hf and Zr lose their eighth bond, so such a form can lie lower. The cell's edges are relaxed and its angles held, but for the monoclinic one. Values in r²SCAN, PBEsol, LDA and HSE06 are each relaxed again in that functional, on its own lattice. Gaps are between the last filled and the first empty level on four k-points that include Γ, after a search for lower electronic states. Optical permittivities and Born charges are by perturbation theory, on k-points that our DFT code refines. The ions' harmonic response, the stiffness and the Berry phases are by finite differences on the k-point (¼, ¼, ¼), and in HSE06 on those four points.", "definitions": "Permittivities are relative and at fixed strain, stiffnesses are at fixed field, and piezoelectric constants are the proper ones. All are those of one domain, with no part from moving walls, hopping defects or a change of phase. Axes 1, 2 and 3 are x, y and z, which lie along or near each cell's a, b and c. In the polar phase a is the long axis, and c points along the polarisation as counted from the fluorite structure. The tetragonal phase has a cell like the fluorite's, and its fourfold axis is that of its largest shift, which is usually a. d33f is along c, with the plane across it clamped. A mean is a third of the trace. The effective polar frequency is that at which one vibration with all the Born charges' strength would give the ions' part of the permittivity. The shifts are means along axis 3, for a field or a strain along it, and linearity is tested only there. Coordinations are Hoppe's effective ones.", "known_errors": ["Mean errors of r²SCAN+rVV10 against measurements at room temperature, with marks that were set beforehand: monoclinic and polar fluorites' static permittivity, 17% on 4 values (mark 25%); bulk yttria-stabilised zirconia's static permittivity, 21% on 4 values (mark 20%) and 44% on 1 change with doping, which misses; doped tetragonal and cubic films' static permittivity, 41% on 6 values (mark 25%), which misses; yttria-stabilised zirconia's optical permittivity, 9% on 1 value (mark 10%).", "For HfO2 and its alloys alone, the sizes were off by these amounts: static permittivity −31 to +145% (8 values).", "For ZrO2 and its alloys alone, the sizes were off by these amounts: static permittivity −11 to +27% (6 values); optical permittivity +9% (1 value).", "Laboratories differ by up to about half on these permittivities. Stiffnesses, piezoelectric constants, strained films and uncompensated vacancies weren't checked against measurements.", "Against denser k-meshes, in one or two doped cells, the semilocal permittivities, stiffnesses and e33 moved by 0.2% at most, and the shears' e by under 2%, but the one k-point splits tetragonal HfO2's two equal principal values by up to 6%.", "In 16 polar cells VASP, along our DFT code's patterns of shifts, differed on average by 2.9% in the ions' part of ε33, 3.7% in e33 and 0.6% in C33.", "In 3 doped hafnias, the standard deviation between two or three quasi-random arrangements was 0 to 2% in the monoclinic phase's mean static permittivity, 1 to 5% in the polar one's, 18 to 39% in the tetragonal one's and 7 to 43% in e33.", "In 5 doped zirconias, the standard deviation between two or three quasi-random arrangements was 0 to 1% in the monoclinic phase's mean static permittivity, 1 to 10% in the polar one's, 2 to 7% in the tetragonal one's and 3 to 32% in e33."], "doubts": ["Some of these results are doubtful; see the notes after them."], "phases": {"polar orthorhombic (Pca2₁)": {"mean_static_permittivity": {"r²SCAN+rVV10": 26.6, "r²SCAN": 26.4, "PBEsol": 27.4, "LDA": 28.9, "HSE06": 25.3}, "static_permittivity_11_22_33": {"r²SCAN+rVV10": [19.8, 24.9, 35.0], "r²SCAN": [20.0, 25.8, 33.5], "PBEsol": [20.9, 26.8, 34.5], "LDA": [21.8, 28.7, 36.2], "HSE06": [19.2, 25.1, 31.5]}, "mean_optical_permittivity": {"r²SCAN+rVV10": 4.8, "r²SCAN": 4.77, "PBEsol": 5.23, "LDA": 5.24, "HSE06": 4.45}, "e33_C_per_m2": {"r²SCAN+rVV10": -0.45, "r²SCAN": -0.6, "PBEsol": -0.57, "LDA": -0.23, "HSE06": -0.79}, "e31_C_per_m2": {"r²SCAN+rVV10": 0.09, "r²SCAN": -0.88, "PBEsol": -0.3, "LDA": 0.43, "HSE06": -1.36}, "e32_C_per_m2": {"r²SCAN+rVV10": -1.46, "r²SCAN": -1.43, "PBEsol": -1.3, "LDA": -1.13, "HSE06": -1.37}, "e15_C_per_m2": {"r²SCAN+rVV10": 0.13, "r²SCAN": 0.0, "PBEsol": 0.07, "LDA": 0.45, "HSE06": -0.08}, "e24_C_per_m2": {"r²SCAN+rVV10": 0.72, "r²SCAN": 0.64, "PBEsol": 0.7, "LDA": 1.16, "HSE06": 0.51}, "d33_pm_per_V": {"r²SCAN+rVV10": -0.1, "r²SCAN": 0.0, "PBEsol": -0.4, "LDA": -0.2, "HSE06": -0.4}, "d31_pm_per_V": {"r²SCAN+rVV10": 2.6, "r²SCAN": -1.6, "PBEsol": 0.7, "LDA": 3.8, "HSE06": -3.8}, "d32_pm_per_V": {"r²SCAN+rVV10": -4.8, "r²SCAN": -3.3, "PBEsol": -3.7, "LDA": -4.4, "HSE06": -2.4}, "d15_pm_per_V": {"r²SCAN+rVV10": 2.3, "r²SCAN": -0.3, "PBEsol": 1.2, "LDA": 8.4, "HSE06": -2.0}, "d24_pm_per_V": {"r²SCAN+rVV10": 10.8, "r²SCAN": 9.2, "PBEsol": 10.7, "LDA": 19.6, "HSE06": 6.9}, "d33f_pm_per_V": {"r²SCAN+rVV10": -1.08, "r²SCAN": -1.54, "PBEsol": -1.5, "LDA": -0.64, "HSE06": -2.04}, "C11_C22_C33_GPa": {"r²SCAN+rVV10": [319, 386, 392], "r²SCAN": [306, 378, 385], "PBEsol": [309, 365, 371], "LDA": [347, 409, 408], "HSE06": [294, 381, 387]}, "C23_C13_C12_GPa": {"r²SCAN+rVV10": [137, 106, 141], "r²SCAN": [131, 97, 126], "PBEsol": [130, 105, 132], "LDA": [147, 120, 149], "HSE06": [127, 87, 115]}, "C44_C55_C66_GPa": {"r²SCAN+rVV10": [69, 56, 93], "r²SCAN": [70, 52, 90], "PBEsol": [66, 52, 88], "LDA": [64, 55, 91], "HSE06": [73, 49, 89]}, "Hill_bulk_and_shear_moduli_GPa": {"r²SCAN+rVV10": [205, 87], "r²SCAN": [195, 85], "PBEsol": [196, 82], "LDA": [221, 86], "HSE06": [188, 85]}, "gap_eV": {"r²SCAN+rVV10": 3.67, "r²SCAN": 3.69, "PBEsol": 3.15, "LDA": 3.45, "HSE06": 4.79}, "lattice_constants_A": {"r²SCAN+rVV10": [5.239, 5.057, 5.101], "r²SCAN": [5.258, 5.068, 5.114], "PBEsol": [5.235, 5.053, 5.096], "LDA": [5.164, 5.024, 5.051], "HSE06": [5.253, 5.062, 5.107]}, "what_explains_them_in_r²SCAN+rVV10": {"volume_per_cation_site_A3": 33.78, "density_g_per_cm3": 8.03, "by_element": {"In": {"coordination": 6.1, "bond_A": 2.182, "bader_charge_e": 2.0, "mean_born_charge_e": 3.57, "shift_against_O_pm_per_MV_per_cm": 1.59, "shift_against_O_pm_per_percent_of_strain": -0.61}, "Hf": {"coordination": 6.6, "bond_A": 2.128, "bader_charge_e": 2.73, "mean_born_charge_e": 5.18, "shift_against_O_pm_per_MV_per_cm": 1.29, "shift_against_O_pm_per_percent_of_strain": -0.47}, "Zr": {"coordination": 6.5, "bond_A": 2.139, "bader_charge_e": 2.68, "mean_born_charge_e": 5.27, "shift_against_O_pm_per_MV_per_cm": 1.73, "shift_against_O_pm_per_percent_of_strain": -0.43}, "O": {"coordination": 3.4, "bond_A": 2.139, "bader_charge_e": -1.35, "mean_born_charge_e": -2.59}}, "largest_shear_stress_that_the_held_shape_leaves_GPa": 0.6, "anions'_mean_polar_shift_A": 0.227, "vacancies'_and_guest_anions'_sites": [{"what": "anion vacancy", "bonded_sites": ["Hf", "In", "Zr"], "nearest_dopant_A": 2.0, "nearest_vacancy_A": 5.8}, {"what": "anion vacancy", "bonded_sites": ["In", "Zr", "Zr"], "nearest_dopant_A": 2.2, "nearest_vacancy_A": 5.8}], "effective_polar_frequency_per_cm": 270, "ions'_part_of_the_permittivity_33": {"linear": 30.3, "between fields of ±1 MV/cm": 32.7}, "with_the_ions_clamped": {"e33_C_per_m2": 0.5, "C33_GPa": 432}, "ions'_part_of_e33_C_per_m2": {"linear": -0.95, "between strains of ±0.5%": -0.96}}}, "tetragonal (P4₂/nmc)": {"mean_static_permittivity": {"r²SCAN+rVV10": 54.6, "r²SCAN": 32.1, "PBEsol": 60.2, "LDA": 42.3, "HSE06": 29.9}, "static_permittivity's_principal_values": {"r²SCAN+rVV10": [20.0, 65.3, 78.4], "r²SCAN": [22.3, 33.5, 40.4], "PBEsol": [21.6, 70.8, 88.4], "LDA": [21.1, 49.6, 56.4], "HSE06": [21.1, 31.1, 37.3]}, "mean_optical_permittivity": {"r²SCAN+rVV10": 4.86, "r²SCAN": 4.8, "PBEsol": 5.31, "LDA": 5.33, "HSE06": 4.48}, "gap_eV": {"r²SCAN+rVV10": 3.77, "r²SCAN": 3.77, "PBEsol": 3.2, "LDA": 3.25, "HSE06": 4.9}, "lattice_constants_A": {"r²SCAN+rVV10": [5.17, 5.085, 5.074], "r²SCAN": [5.192, 5.12, 5.097], "PBEsol": [5.162, 5.08, 5.069], "LDA": [5.1, 5.038, 5.029], "HSE06": [5.181, 5.116, 5.091]}, "share_of_Hf_and_Zr_with_eight_bonds_of_those_that_vacancies_allow": {"r²SCAN+rVV10": 0.95, "r²SCAN": 0.43, "PBEsol": 0.95, "LDA": 1.0, "HSE06": 0.38}, "no_value": {"r²SCAN+rVV10": "It's unstable against some strain, so nothing that rests on its stiffness is given."}, "what_explains_them_in_r²SCAN+rVV10": {"volume_per_cation_site_A3": 33.34, "density_g_per_cm3": 8.135, "by_element": {"In": {"coordination": 6.1, "bond_A": 2.189, "bader_charge_e": 2.0, "mean_born_charge_e": 3.56, "shift_against_O_pm_per_MV_per_cm": 13.43}, "Hf": {"coordination": 6.6, "bond_A": 2.139, "bader_charge_e": 2.73, "mean_born_charge_e": 5.25, "shift_against_O_pm_per_MV_per_cm": 13.27}, "Zr": {"coordination": 6.7, "bond_A": 2.152, "bader_charge_e": 2.69, "mean_born_charge_e": 5.35, "shift_against_O_pm_per_MV_per_cm": 13.49}, "O": {"coordination": 3.4, "bond_A": 2.15, "bader_charge_e": -1.35, "mean_born_charge_e": -2.62}}, "largest_shear_stress_that_the_held_shape_leaves_GPa": 0.8, "anions'_mean_tetragonal_shift_along_a_b_c_A": [0.24, 0.0, 0.01], "vacancies'_and_guest_anions'_sites": [{"what": "anion vacancy", "bonded_sites": ["Hf", "In", "In", "Zr"], "nearest_dopant_A": 2.1, "nearest_vacancy_A": 3.3}, {"what": "anion vacancy", "bonded_sites": ["Hf", "In", "Zr", "Zr"], "nearest_dopant_A": 2.1, "nearest_vacancy_A": 3.3}], "effective_polar_frequency_per_cm": 181, "ions'_part_of_the_permittivity_33": {"linear": 73.1, "between fields of ±1 MV/cm": 300.5}}}, "monoclinic (P2₁/c)": {"mean_static_permittivity": {"r²SCAN+rVV10": 17.7, "r²SCAN": 18.0, "PBEsol": 18.6, "LDA": 17.7, "HSE06": 17.5}, "static_permittivity's_principal_values": {"r²SCAN+rVV10": [15.1, 18.0, 19.9], "r²SCAN": [15.5, 18.4, 20.2], "PBEsol": [16.0, 18.9, 21.0], "LDA": [15.2, 17.9, 19.9], "HSE06": [15.1, 17.8, 19.4]}, "mean_optical_permittivity": {"r²SCAN+rVV10": 4.62, "r²SCAN": 4.59, "PBEsol": 5.02, "LDA": 5.02, "HSE06": 4.29}, "Hill_bulk_and_shear_moduli_GPa": {"r²SCAN+rVV10": [197, 89]}, "gap_eV": {"r²SCAN+rVV10": 4.01, "r²SCAN": 4.06, "PBEsol": 3.51, "LDA": 3.52, "HSE06": 5.19}, "lattice_constants_A": {"r²SCAN+rVV10": [5.308, 5.147, 5.185], "r²SCAN": [5.329, 5.165, 5.191], "PBEsol": [5.308, 5.147, 5.182], "LDA": [5.258, 5.103, 5.144], "HSE06": [5.326, 5.166, 5.179]}, "what_explains_them_in_r²SCAN+rVV10": {"angles_deg": [90.0, 90.0, 99.0], "volume_per_cation_site_A3": 34.98, "density_g_per_cm3": 7.754, "by_element": {"In": {"coordination": 5.9, "bond_A": 2.169, "bader_charge_e": 2.0, "mean_born_charge_e": 3.55, "shift_against_O_pm_per_MV_per_cm": 0.53}, "Hf": {"coordination": 6.5, "bond_A": 2.118, "bader_charge_e": 2.71, "mean_born_charge_e": 5.07, "shift_against_O_pm_per_MV_per_cm": 0.5}, "Zr": {"coordination": 6.6, "bond_A": 2.138, "bader_charge_e": 2.68, "mean_born_charge_e": 5.22, "shift_against_O_pm_per_MV_per_cm": 0.54}, "O": {"coordination": 3.4, "bond_A": 2.133, "bader_charge_e": -1.35, "mean_born_charge_e": -2.55}}, "largest_shear_stress_that_the_held_shape_leaves_GPa": 0.8, "vacancies'_and_guest_anions'_sites": [{"what": "anion vacancy", "bonded_sites": ["Hf", "In", "Zr"], "nearest_dopant_A": 2.1, "nearest_vacancy_A": 8.5}, {"what": "anion vacancy", "bonded_sites": ["Hf", "Hf", "In"], "nearest_dopant_A": 2.1, "nearest_vacancy_A": 8.5}], "effective_polar_frequency_per_cm": 342, "ions'_part_of_the_permittivity_33": {"linear": 13.2, "between fields of ±1 MV/cm": 13.3}}}}, "changes": {"from": "Hf0.5Zr0.5O2, stress-free", "the polar phase's mean static permittivity": {"r²SCAN+rVV10": 3.7, "r²SCAN": 2.8, "PBEsol": 3.2, "LDA": 6.2, "HSE06": 2.6, "methods_agree_on_the_sign": "yes"}, "the polar phase's e33, in C/m²": {"r²SCAN+rVV10": 1.07, "r²SCAN": 0.77, "PBEsol": 0.87, "LDA": 1.38, "HSE06": 0.56, "methods_agree_on_the_sign": "yes"}, "the polar phase's d33 with its plane clamped, in pm/V": {"r²SCAN+rVV10": 2.8, "r²SCAN": 1.94, "PBEsol": 2.32, "LDA": 3.52, "HSE06": 1.28, "methods_agree_on_the_sign": "yes"}, "the tetragonal phase's mean static permittivity": {"r²SCAN+rVV10": -5.6, "r²SCAN": -45.2, "PBEsol": -3.2, "LDA": -3.9, "HSE06": -33.0, "methods_agree_on_the_sign": "yes"}, "the monoclinic phase's mean static permittivity": {"r²SCAN+rVV10": -0.8, "r²SCAN": -0.8, "PBEsol": -0.8, "LDA": -0.8, "HSE06": -0.6, "methods_agree_on_the_sign": "yes"}}, "r²SCAN+rVV10_structure_of_the_polar_phase": {"cell_A": [[10.478, 0.0, 0.0], [0.0, 10.113, 0.0], [0.0, 0.0, 10.201]], "fractional_positions": {"In": "0.9801 0.9978 0.9975; 0.7697 0.4891 0.7335; 0.4872 0.4938 0.5012; 0.5122 0.2656 0.2676", "Hf": "0.9835 0.9893 0.5053; 0.0179 0.7620 0.2538; 0.9888 0.4920 0.4954; 0.0180 0.2600 0.7504; 0.7346 0.7570 0.4993; 0.7393 0.2573 0.5009; 0.4897 0.7495 0.7282; 0.5140 0.7575 0.2476; 0.4869 0.4861 0.0074; 0.5147 0.2594 0.7539; 0.2704 0.9926 0.2466; 0.2307 0.7560 0.0022; 0.2324 0.7601 0.4992; 0.2363 0.2577 0.0063", "Zr": "0.0125 0.7577 0.7526; 0.9869 0.4950 0.0013; 0.0172 0.2536 0.2504; 0.7564 0.9904 0.7493; 0.7665 0.9936 0.2583; 0.7416 0.7628 0.0151; 0.7662 0.4902 0.2542; 0.7532 0.2648 0.9938; 0.4813 0.9730 0.9760; 0.4866 0.9976 0.4965; 0.2547 0.9977 0.7454; 0.2699 0.4888 0.7562; 0.2655 0.4922 0.2515; 0.2355 0.2598 0.5014", "O": "0.8530 0.8631 0.8765; 0.8787 0.8534 0.6288; 0.8695 0.8541 0.3804; 0.8809 0.8542 0.1320; 0.9046 0.6081 0.8314; 0.8255 0.5907 0.5561; 0.9352 0.5897 0.3169; 0.8134 0.5873 0.0723; 0.8752 0.3579 0.8722; 0.8943 0.3519 0.6172; 0.8677 0.3526 0.3721; 0.8923 0.3619 0.1237; 0.9133 0.1051 0.8209; 0.8167 0.0870 0.5767; 0.9333 0.0908 0.3333; 0.8137 0.1049 0.0932; 0.6079 0.8369 0.8676; 0.6269 0.8881 0.6234; 0.6151 0.8874 0.3741; 0.6311 0.9071 0.1172; 0.5920 0.6428 0.5998; 0.6838 0.6617 0.3212; 0.5750 0.6511 0.0772; 0.6189 0.3921 0.8787; 0.6420 0.3721 0.6350; 0.6261 0.3993 0.3837; 0.6363 0.3669 0.1248; 0.6510 0.1249 0.8756; 0.5739 0.1495 0.5895; 0.6779 0.1509 0.3362; 0.3546 0.8545 0.8671; 0.3775 0.8638 0.6155; 0.3636 0.8542 0.3677; 0.3867 0.8494 0.1144; 0.4411 0.5887 0.8339; 0.3329 0.6129 0.5968; 0.4314 0.5965 0.3188; 0.3178 0.5886 0.0707; 0.3698 0.3515 0.8811; 0.3844 0.3535 0.6338; 0.3608 0.3637 0.3825; 0.3849 0.3539 0.1290; 0.4265 0.0833 0.8115; 0.3171 0.0930 0.5685; 0.4334 0.0867 0.3212; 0.3431 0.0939 0.0680; 0.1101 0.8916 0.8749; 0.1295 0.8903 0.6242; 0.1166 0.8961 0.3779; 0.1419 0.8874 0.1305; 0.1740 0.6519 0.8296; 0.0721 0.6555 0.5763; 0.1797 0.6561 0.3301; 0.0658 0.6605 0.0766; 0.1188 0.3938 0.8767; 0.1384 0.3966 0.6255; 0.1148 0.3898 0.3739; 0.1371 0.3941 0.1247; 0.1795 0.1596 0.8289; 0.0711 0.1522 0.5811; 0.1863 0.1573 0.3210; 0.0788 0.1560 0.0780"}}, "notes_on_the_results": {"doubts": ["In LDA the polar cell lies 30% of the way from the pure phase to the tetragonal phase, so its piezoelectric constants can be far from an undistorted one's.", "The methods disagree widely on the polar phase's e33, in C/m²: from -0.79 to -0.23.", "In r²SCAN and HSE06 the tetragonal cell has distorted with the cell's own period, and only 38 to 43% of the Hf and Zr that could have eight bonds keep them. That can halve its permittivity. The other methods are in a less distorted form.", "In r²SCAN+rVV10 the tetragonal cell would deform if it were wholly free, so its permittivity is only that of a held cell. The other methods weren't tested for that.", "The tetragonal phase's ions don't respond linearly to fields of ±1 MV/cm in r²SCAN+rVV10, so its linear values may hold only for much smaller ones.", "The methods disagree widely on the tetragonal phase's mean static permittivity: from 29.9 to 60.2."]}, "run_times": ["one phase's search with PET-MAD, and its r²SCAN+rVV10 relaxations in our DFT code, 6 runs (94 atoms): 794 to 4,812 s each on 8 vCPUs (AMD EPYC).", "r²SCAN+rVV10 relaxations and responses to fields and strains, for 3 phases, in our DFT code (94 atoms): 269 s on one H200.", "the phases relaxed again in r²SCAN, in our DFT code, with steps from PET-MAD (94 atoms): 511 s on 8 vCPUs (AMD EPYC).", "r²SCAN relaxations and responses to fields and strains, for 3 phases, in our DFT code (94 atoms): 142 s on one H200.", "the phases relaxed again in PBEsol, in our DFT code, with steps from PET-MAD (94 atoms): 170 s on 8 vCPUs (AMD EPYC).", "PBEsol relaxations and responses to fields and strains, for 3 phases, in our DFT code (94 atoms): 153 s on one H200.", "the phases relaxed again in LDA, in our DFT code, with steps from PET-MAD (94 atoms): 161 s on 8 vCPUs (AMD EPYC).", "LDA relaxations and responses to fields and strains, for 3 phases, in our DFT code (94 atoms): 107 s on one H200.", "HSE06 relaxations and responses to fields and strains, for 3 phases, in our DFT code (94 atoms): 469 s on one H200."]}